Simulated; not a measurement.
{"material": "amorphous Zr₆₀Sr₄₀ oxide", "nominal_atomic_percent": {"O": 61.54, "Sr": 15.38, "Zr": 23.08}, "how_its_cells_were_made": "The learned potential PET-MAD-S 1.6 cooled 6 melts of about 100 atoms (starting temperature 3700 to 4200 K) at 82 to 93 K/ps, with its pressure corrected to DFT's, to 45% of their starting temperature, and then to 300 K in a few ps. VASP, in r²SCAN+rVV10 without spin, then relaxed each glass's atoms and volume at 0 K. Springs kept the hot anions from pairing. So fast a quench leaves more disorder than a real glass has, and the composition may really crystallise or unmix.", "cell": "Number 1 of 6. One cell's values scatter about the glass's.", "atoms_in_the_cell": {"O": 61, "Sr": 15, "Zr": 23}, "structure": {"method": "A learned potential's quench, last relaxed in r²SCAN+rVV10 by our DFT code.", "cubic_cell_side_angstrom": 11.344, "positions_angstrom": {"O": [[0.98, 10.38, 4.62], [8.37, 7.86, 6.65], [3.5, 8.14, 10.33], [5.85, 4.43, 5.19], [7.16, 0.28, 2.81], [9.86, 0.7, 5.04], [10.29, 1.4, 8.97], [0.41, 8.23, 6.9], [6.74, 10.42, 5.52], [10.03, 0.1, 2.32], [3.67, 3.62, 6.52], [8.69, 5.2, 4.35], [11.34, 3.02, 0.15], [1.38, 10.74, 7.81], [8.23, 8.33, 3.7], [5.61, 9.51, 9.9], [10.81, 7.16, 4.42], [6.66, 6.9, 9.5], [3.95, 7.01, 1.37], [5.03, 9.07, 2.52], [0.37, 8.33, 1.37], [10.62, 5.19, 7.04], [2.32, 7.68, 5.12], [7.45, 3.4, 7.9], [10.39, 2.62, 3.11], [1.43, 1.57, 2.36], [8.38, 4.57, 10.27], [1.19, 0.09, 10.36], [0.9, 8.85, 9.8], [7.61, 2.81, 2.16], [7.32, 1.68, 10.7], [4.03, 0.1, 8.71], [5.72, 7.19, 4.54], [3.04, 8.59, 7.98], [0.39, 6.3, 10.34], [7.86, 2.63, 4.89], [9.91, 10.01, 10.65], [4.88, 1.99, 11.15], [9.12, 7.22, 9.9], [7.48, 5.85, 2.19], [3.4, 10.59, 0.08], [6.5, 7.87, 0.73], [1.45, 5.08, 4.71], [5.78, 8.72, 7.21], [4.69, 5.97, 7.82], [4.72, 1.84, 2.76], [9.18, 7.4, 1.08], [5.05, 3.24, 8.73], [5.33, 1.32, 6.18], [2.41, 4.2, 1.61], [2.02, 3.0, 8.96], [6.76, 0.1, 8.42], [3.66, 10.57, 5.92], [1.16, 2.08, 5.2], [9.63, 10.37, 7.62], [5.05, 5.05, 2.68], [1.92, 5.83, 7.74], [5.89, 4.82, 11.26], [10.9, 5.38, 2.25], [6.05, 10.93, 0.61], [3.16, 5.47, 10.24]], "Sr": [[2.52, 1.43, 7.09], [11.14, 4.05, 9.3], [1.54, 6.88, 2.85], [8.0, 9.13, 8.86], [8.41, 5.8, 7.85], [3.08, 3.21, 3.93], [10.1, 9.38, 5.46], [9.62, 1.38, 0.0], [0.91, 10.56, 1.25], [8.57, 1.15, 7.15], [4.95, 11.04, 3.86], [2.44, 1.96, 11.2], [8.18, 9.7, 1.63], [3.94, 5.98, 5.57], [10.41, 3.64, 5.28]], "Zr": [[5.36, 10.77, 7.04], [6.11, 1.56, 1.47], [2.02, 9.32, 6.2], [7.03, 8.43, 5.4], [6.72, 3.45, 9.94], [2.6, 10.11, 9.54], [7.74, 6.36, 11.2], [7.08, 4.25, 3.62], [5.76, 3.15, 6.7], [3.34, 4.37, 8.43], [0.58, 6.39, 6.04], [4.04, 5.12, 0.77], [9.41, 6.59, 3.05], [0.33, 0.84, 3.97], [0.38, 3.6, 1.91], [5.75, 7.06, 2.55], [8.68, 1.37, 3.48], [4.75, 9.09, 0.49], [10.69, 7.95, 11.03], [4.99, 7.69, 8.76], [5.61, 0.3, 10.09], [10.98, 10.87, 8.97], [1.92, 7.06, 9.36]]}}, "density": {"method": "The volume that VASP's r²SCAN+rVV10 gave after the learned potential's quench.", "known_error": "It was 4% from the measured density (root mean square) in 45 oxide glasses and dense films.", "g_per_cm3": 4.99}, "thermal_conductivity": {"method": "Calculated by the harmonic theory of Allen and Feldman, in r²SCAN+rVV10 without spin, by our plane-wave PAW DFT code. That relaxed the cell's atoms again at its volume, to 0.003 eV/Å, and found its force constants by perturbation theory, at 500 eV and Γ. They were interpolated to 4×4×4 wavevectors, with the long-ranged forces of the Born charges. A mode's diffusivity sums its couplings to the others by the heat flux, and we gave that sum's delta function a Gaussian's standard deviation of 0.99 meV, which is four spacings of the lower half of the modes. The modes have Bose–Einstein statistics, and the structure is frozen at every temperature. Anharmonicity, the long free paths of sound waves, any electrons' heat and a film's interfaces are left out.", "known_error": "It usually reads low, and it failed its check on films. For about 55 bulk oxide glasses at room temperature, it gave a median 0.8 of the measured value, and 0.65 to 1.1 for eight in ten. About a quarter of those were measured as diffusivities, which we multiplied by our own heat capacities. For 19 oxide and nitride films the median was 0.8 too, but that range was 0.5 to 1.6, and it predicted the changes between one laboratory's films no better than assuming none. In–Zn and In–Ga–Zn oxides read 0.45 to 0.75, and no oxide of Hf or Zr could be checked. Other temperatures are nearly unchecked, and the cold values can be much lower still, as Si₃N₄'s was at 100 K.", "at_300_k_w_per_m_k": 0.801, "along_x_y_and_z_at_300_k_w_per_m_k": [0.792, 0.807, 0.805], "by_temperature_w_per_m_k": {"100 K": 0.438, "150 K": 0.585, "200 K": 0.686, "250 K": 0.754, "300 K": 0.801, "400 K": 0.858, "500 K": 0.888, "600 K": 0.906}}, "dielectric_response": {"method": "Perturbation theory in r²SCAN+rVV10 by our DFT code, on a shifted 2×2×2 mesh, with the ions' part from the harmonic modes at Γ. One soft mode can dominate that part in a cell.", "known_error": "These weren't themselves checked against measurements. In 356 oxide cells both constants were a median 2% above those of a method in VASP, whose static constant erred by about 25% against measured oxides. That one was 1.6 to 1.8 times too high for five of nine films with much La or Zr, and only 0.4 to 0.6 of the four highest measured constants, those of Nb₂O₅, SrTa₂O₆, LaLuO₃ and a bismuth borate.", "electronic_dielectric_constant": 3.93, "static_dielectric_constant": 19.6, "mean_born_charges_e": {"O": -2.42, "Sr": 2.56, "Zr": 4.73}}, "run_times": ["r²SCAN+rVV10 relaxation, perturbation theory with a field and Allen–Feldman sums in our DFT code (99 atoms): 400 s on 16 vCPUs (AMD EPYC)."]}